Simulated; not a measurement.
{"material": "amorphous Ga₀.₈Al₀.₂O₁.₅ on GaN", "family": "amorphous insulators on GaN and silicon carbide", "design": {"channel": "GaN", "host": "Ga", "guest": "Al", "share": 0.2, "nitrogen": 0}, "what": "one periodic stack of amorphous Ga₀.₈Al₀.₂O₁.₅ and GaN(0001), with two interfaces", "formula": "Al10Ga160H18N120O84", "method": "Quenched from the melt with the learned potential PET-MAD, and partly relaxed in r²SCAN with the channel's inner planes held. The barriers use this stack's line-up, HSE06 edges for the channel, and dielectric-dependent PBE0 edges for the vibrating glass. The channel is two mirrored halves, whose backs are capped with hydrogen and face each other across a gap.", "check_against_measurements": {"summary": "Barriers for holes were compared with 18 photoemission values from three groups, mostly of simple oxides on GaN. A change of insulator within one group's values was 0.63 eV off, against 1.03 eV for predicting no change, but among the metal oxides alone it was hardly better than predicting no change. Barriers for electrons failed the same check (1.6 eV off, no better than no change), and oxynitrides, the interface's own dipole and the other properties are unchecked.", "properties": {"barrier for holes": {"bar": "missed, with an error in a change of 0.63 eV, where 0.5 was allowed and predicting no change gives 1.03", "least_change_taken_as_resolved": "0.65 eV"}}, "failed": {"barrier for electrons": "an error in a change of 1.63 eV, against a bar of 0.50 and 1.60 for predicting no change"}}, "known_limit": "Against 12 measured cases on GaN and SiC, ten of this method's conduction edges were within about 0.8 eV, as often high as low. MgO's was about 3 eV too low, and that of an oxide of Al and Ti 1.5 eV too high. So a change in the barrier for electrons between insulators was no better than predicting none.", "caveats": ["By our own rule, a cell is partly crystallised if its cations' strongest Bragg peak is over half a perfect crystal's. Glassy ones have 0.15 to 0.4 of it, and some lie between.", "The hybrid's gaps of these glasses can miss those of real films by about 2 eV either way. Silica's is 9.9 eV against a measured 8.9 (Afanas'ev and Stesmans, 2000), and MgO's barriers on GaN are 2.3 eV for holes and 0.1 for electrons, against a measured 1.2 and 2.8 (Supardan and colleagues, 2019)."], "against_photoemission": "This very pair wasn't compared. In the check's Ga₂O₃ on GaN, the insulator's conduction edge over the channel's valence edge is 0.38 eV below one group's measured value, and the barrier for holes is within 0.1 eV of one group's measured value. This design may miss by another amount.", "quench_ps": 14.1, "partly_crystallised": false, "strongest_bragg_peak_of_the_cations": 0.19, "barriers_ev": {"electrons": 0.522, "holes": 1.338}, "r2scan_gap_at_one_k_point_ev": 2.424, "largest_force_left_ev_angstrom": 0.151, "structure_from_learned_potential": {"lattice_angstrom": [[9.567, 5.524, 0.0], [-9.567, 5.524, 0.0], [0.0, 0.0, 45.745]], "sites_fractional": [["Ga", 0.9997, 0.5006, 0.6145], ["Ga", 0.1712, 0.8303, 0.6124], ["Ga", 0.0007, 0.9958, 0.6106], ["Ga", 0.1659, 0.3255, 0.6143], ["Ga", 0.3232, 0.6534, 0.6167], ["Ga", 0.3337, 0.1645, 0.6137], ["Ga", 0.5003, 0.4921, 0.6122], ["Ga", 0.6605, 0.8227, 0.6107], ["Ga", 0.4978, 0.9992, 0.614], ["Ga", 0.6729, 0.3339, 0.6136], ["Ga", 0.8335, 0.6646, 0.6129], ["Ga", 0.8317, 0.1626, 0.6114], ["N", 0.1665, 0.6613, 0.5988], ["N", 0.3343, 0.0008, 0.5987], ["N", 0.1677, 0.1626, 0.5985], ["N", 0.3331, 0.4943, 0.6003], ["N", 0.4919, 0.8262, 0.6016], ["N", 0.502, 0.3266, 0.5995], ["N", 0.6652, 0.6595, 0.5981], ["N", 0.8304, 0.9937, 0.5985], ["N", 0.6661, 0.164, 0.5987], ["N", 0.8346, 0.4998, 0.5988], ["N", 0.0018, 0.829, 0.5993], ["N", 0.0005, 0.3318, 0.6007], ["Ga", 0.1669, 0.6656, 0.5568], ["Ga", 0.3336, 0.0006, 0.5566], ["Ga", 0.1677, 0.1669, 0.5563], ["Ga", 0.3332, 0.4999, 0.5573], ["Ga", 0.4974, 0.8321, 0.5575], ["Ga", 0.5004, 0.3319, 0.5568], ["Ga", 0.6667, 0.6653, 0.5559], ["Ga", 0.833, 0.9995, 0.556], ["Ga", 0.6661, 0.1664, 0.5565], ["Ga", 0.8337, 0.4998, 0.5566], ["Ga", 0.0005, 0.8322, 0.5565], ["Ga", 0.0007, 0.3341, 0.5572], ["N", 0.0, 0.5, 0.5426], ["N", 0.1667, 0.8333, 0.5426], ["N", 0.0, 0.0, 0.5426], ["N", 0.1667, 0.3333, 0.5426], ["N", 0.3333, 0.6667, 0.5426], ["N", 0.3333, 0.1667, 0.5426], ["N", 0.5, 0.5, 0.5426], ["N", 0.6667, 0.8333, 0.5426], ["N", 0.5, 0.0, 0.5426], ["N", 0.6667, 0.3333, 0.5426], ["N", 0.8333, 0.6667, 0.5426], ["N", 0.8333, 0.1667, 0.5426], ["Ga", 0.0, 0.5, 0.4998], ["Ga", 0.1667, 0.8333, 0.4998], ["Ga", 0.0, 0.0, 0.4998], ["Ga", 0.1667, 0.3333, 0.4998], ["Ga", 0.3333, 0.6667, 0.4998], ["Ga", 0.3333, 0.1667, 0.4998], ["Ga", 0.5, 0.5, 0.4998], ["Ga", 0.6667, 0.8333, 0.4998], ["Ga", 0.5, 0.0, 0.4998], ["Ga", 0.6667, 0.3333, 0.4998], ["Ga", 0.8333, 0.6667, 0.4998], ["Ga", 0.8333, 0.1667, 0.4998], ["N", 0.1667, 0.6667, 0.4858], ["N", 0.3333, 1.0, 0.4858], ["N", 0.1667, 0.1667, 0.4858], ["N", 0.3333, 0.5, 0.4858], ["N", 0.5, 0.8333, 0.4858], ["N", 0.5, 0.3333, 0.4858], ["N", 0.6667, 0.6667, 0.4858], ["N", 0.8333, 1.0, 0.4858], ["N", 0.6667, 0.1667, 0.4858], ["N", 0.8333, 0.5, 0.4858], ["N", 0.0, 0.8333, 0.4858], ["N", 1.0, 0.3333, 0.4858], ["Ga", 0.1667, 0.6667, 0.443], ["Ga", 0.3333, 1.0, 0.443], ["Ga", 0.1667, 0.1667, 0.443], ["Ga", 0.3333, 0.5, 0.443], ["Ga", 0.5, 0.8333, 0.443], ["Ga", 0.5, 0.3333, 0.443], ["Ga", 0.6667, 0.6667, 0.443], ["Ga", 0.8333, 1.0, 0.443], ["Ga", 0.6667, 0.1667, 0.443], ["Ga", 0.8333, 0.5, 0.443], ["Ga", 0.0, 0.8333, 0.443], ["Ga", 1.0, 0.3333, 0.443], ["N", 0.0, 0.5, 0.429], ["N", 0.1667, 0.8333, 0.429], ["N", 0.0, 0.0, 0.429], ["N", 0.1667, 0.3333, 0.429], ["N", 0.3333, 0.6667, 0.429], ["N", 0.3333, 0.1667, 0.429], ["N", 0.5, 0.5, 0.429], ["N", 0.6667, 0.8333, 0.429], ["N", 0.5, 0.0, 0.429], ["N", 0.6667, 0.3333, 0.429], ["N", 0.8333, 0.6667, 0.429], ["N", 0.8333, 0.1667, 0.429], ["Ga", 0.0, 0.5, 0.3862], ["Ga", 0.1667, 0.8333, 0.3862], ["Ga", 0.0, 0.0, 0.3862], ["Ga", 0.1667, 0.3333, 0.3862], ["Ga", 0.3333, 0.6667, 0.3862], ["Ga", 0.3333, 0.1667, 0.3862], ["Ga", 0.5, 0.5, 0.3862], ["Ga", 0.6667, 0.8333, 0.3862], ["Ga", 0.5, 0.0, 0.3862], ["Ga", 0.6667, 0.3333, 0.3862], ["Ga", 0.8333, 0.6667, 0.3862], ["Ga", 0.8333, 0.1667, 0.3862], ["N", 0.1667, 0.6667, 0.3723], ["N", 0.3333, 1.0, 0.3723], ["N", 0.1667, 0.1667, 0.3723], ["N", 0.3333, 0.5, 0.3723], ["N", 0.5, 0.8333, 0.3723], ["N", 0.5, 0.3333, 0.3723], ["N", 0.6667, 0.6667, 0.3723], ["N", 0.8333, 1.0, 0.3723], ["N", 0.6667, 0.1667, 0.3723], ["N", 0.8333, 0.5, 0.3723], ["N", 0.0, 0.8333, 0.3723], ["N", 1.0, 0.3333, 0.3723], ["H", 0.3333, 1.0, 0.35], ["H", 0.1667, 0.1667, 0.35], ["H", 0.3333, 0.5, 0.35], ["H", 0.5, 0.8333, 0.35], ["H", 0.6667, 0.6667, 0.35], ["H", 0.6667, 0.1667, 0.35], ["H", 0.8333, 0.5, 0.35], ["H", 0.0, 0.8333, 0.35], ["H", 1.0, 0.3333, 0.35], ["Ga", 0.0106, 0.5046, 0.0015], ["Ga", 0.1705, 0.836, 0.9969], ["Ga", 0.9999, 0.004, 0.9999], ["Ga", 0.1738, 0.334, 0.0008], ["Ga", 0.3361, 0.669, 0.0024], ["Ga", 0.3304, 0.1581, 0.9996], ["Ga", 0.5033, 0.5057, 0.0005], ["Ga", 0.6721, 0.8361, 0.0023], ["Ga", 0.5056, 0.9973, 0.9973], ["Ga", 0.6709, 0.3382, 0.9982], ["Ga", 0.8401, 0.6732, 0.9997], ["Ga", 0.8368, 0.1718, 0.0036], ["N", 0.1702, 0.6716, 0.015], ["N", 0.3391, 0.9949, 0.0133], ["N", 0.1675, 0.1658, 0.015], ["N", 0.3367, 0.5017, 0.0148], ["N", 0.5051, 0.8337, 0.0149], ["N", 0.5008, 0.3335, 0.0115], ["N", 0.672, 0.6677, 0.0146], ["N", 0.8361, 0.0042, 0.0154], ["N", 0.6664, 0.1707, 0.0134], ["N", 0.8384, 0.5036, 0.0129], ["N", 0.0061, 0.8397, 0.013], ["N", 0.0079, 0.3362, 0.0151], ["Ga", 0.1671, 0.6681, 0.057], ["Ga", 0.3339, 0.9981, 0.0558], ["Ga", 0.1666, 0.1663, 0.0569], ["Ga", 0.3336, 0.5, 0.0572], ["Ga", 0.5007, 0.8342, 0.057], ["Ga", 0.4999, 0.3328, 0.0557], ["Ga", 0.6675, 0.6667, 0.057], ["Ga", 0.8343, 0.0004, 0.0576], ["Ga", 0.665, 0.1666, 0.0563], ["Ga", 0.8337, 0.5003, 0.0562], ["Ga", 0.0019, 0.8346, 0.056], ["Ga", 0.0018, 0.3341, 0.0574], ["N", 0.0, 0.5, 0.0708], ["N", 0.1667, 0.8333, 0.0708], ["N", 0.0, 0.0, 0.0708], ["N", 0.1667, 0.3333, 0.0708], ["N", 0.3333, 0.6667, 0.0708], ["N", 0.3333, 0.1667, 0.0708], ["N", 0.5, 0.5, 0.0708], ["N", 0.6667, 0.8333, 0.0708], ["N", 0.5, 0.0, 0.0708], ["N", 0.6667, 0.3333, 0.0708], ["N", 0.8333, 0.6667, 0.0708], ["N", 0.8333, 0.1667, 0.0708], ["Ga", 0.0, 0.5, 0.1135], ["Ga", 0.1667, 0.8333, 0.1135], ["Ga", 0.0, 0.0, 0.1135], ["Ga", 0.1667, 0.3333, 0.1135], ["Ga", 0.3333, 0.6667, 0.1135], ["Ga", 0.3333, 0.1667, 0.1135], ["Ga", 0.5, 0.5, 0.1135], ["Ga", 0.6667, 0.8333, 0.1135], ["Ga", 0.5, 0.0, 0.1135], ["Ga", 0.6667, 0.3333, 0.1135], ["Ga", 0.8333, 0.6667, 0.1135], ["Ga", 0.8333, 0.1667, 0.1135], ["N", 0.1667, 0.6667, 0.1275], ["N", 0.3333, 1.0, 0.1275], ["N", 0.1667, 0.1667, 0.1275], ["N", 0.3333, 0.5, 0.1275], ["N", 0.5, 0.8333, 0.1275], ["N", 0.5, 0.3333, 0.1275], ["N", 0.6667, 0.6667, 0.1275], ["N", 0.8333, 1.0, 0.1275], ["N", 0.6667, 0.1667, 0.1275], ["N", 0.8333, 0.5, 0.1275], ["N", 0.0, 0.8333, 0.1275], ["N", 1.0, 0.3333, 0.1275], ["Ga", 0.1667, 0.6667, 0.1703], ["Ga", 0.3333, 1.0, 0.1703], ["Ga", 0.1667, 0.1667, 0.1703], ["Ga", 0.3333, 0.5, 0.1703], ["Ga", 0.5, 0.8333, 0.1703], ["Ga", 0.5, 0.3333, 0.1703], ["Ga", 0.6667, 0.6667, 0.1703], ["Ga", 0.8333, 1.0, 0.1703], ["Ga", 0.6667, 0.1667, 0.1703], ["Ga", 0.8333, 0.5, 0.1703], ["Ga", 0.0, 0.8333, 0.1703], ["Ga", 1.0, 0.3333, 0.1703], ["N", 0.0, 0.5, 0.1843], ["N", 0.1667, 0.8333, 0.1843], ["N", 0.0, 0.0, 0.1843], ["N", 0.1667, 0.3333, 0.1843], ["N", 0.3333, 0.6667, 0.1843], ["N", 0.3333, 0.1667, 0.1843], ["N", 0.5, 0.5, 0.1843], ["N", 0.6667, 0.8333, 0.1843], ["N", 0.5, 0.0, 0.1843], ["N", 0.6667, 0.3333, 0.1843], ["N", 0.8333, 0.6667, 0.1843], ["N", 0.8333, 0.1667, 0.1843], ["Ga", 0.0, 0.5, 0.2271], ["Ga", 0.1667, 0.8333, 0.2271], ["Ga", 0.0, 0.0, 0.2271], ["Ga", 0.1667, 0.3333, 0.2271], ["Ga", 0.3333, 0.6667, 0.2271], ["Ga", 0.3333, 0.1667, 0.2271], ["Ga", 0.5, 0.5, 0.2271], ["Ga", 0.6667, 0.8333, 0.2271], ["Ga", 0.5, 0.0, 0.2271], ["Ga", 0.6667, 0.3333, 0.2271], ["Ga", 0.8333, 0.6667, 0.2271], ["Ga", 0.8333, 0.1667, 0.2271], ["N", 0.1667, 0.6667, 0.2411], ["N", 0.3333, 1.0, 0.2411], ["N", 0.1667, 0.1667, 0.2411], ["N", 0.3333, 0.5, 0.2411], ["N", 0.5, 0.8333, 0.2411], ["N", 0.5, 0.3333, 0.2411], ["N", 0.6667, 0.6667, 0.2411], ["N", 0.8333, 1.0, 0.2411], ["N", 0.6667, 0.1667, 0.2411], ["N", 0.8333, 0.5, 0.2411], ["N", 0.0, 0.8333, 0.2411], ["N", 1.0, 0.3333, 0.2411], ["H", 0.3333, 1.0, 0.2634], ["H", 0.1667, 0.1667, 0.2634], ["H", 0.3333, 0.5, 0.2634], ["H", 0.5, 0.8333, 0.2634], ["H", 0.6667, 0.6667, 0.2634], ["H", 0.6667, 0.1667, 0.2634], ["H", 0.8333, 0.5, 0.2634], ["H", 0.0, 0.8333, 0.2634], ["H", 1.0, 0.3333, 0.2634], ["Ga", 0.6725, 0.6871, 0.9394], ["Ga", 0.5484, 0.0625, 0.7942], ["O", 0.3487, 0.8489, 0.6972], ["Ga", 0.8657, 0.543, 0.6757], ["O", 0.6043, 0.6953, 0.7055], ["O", 0.5124, 0.0477, 0.6534], ["Al", 0.4206, 0.2085, 0.8196], ["Ga", 0.8463, 0.1476, 0.8333], ["O", 0.5506, 0.9802, 0.8817], ["O", 0.5158, 0.5477, 0.9602], ["O", 0.3294, 0.4343, 0.8566], ["O", 0.2186, 0.8509, 0.7483], ["O", 0.211, 0.36, 0.7543], ["Ga", 0.2144, 0.4301, 0.681], ["Ga", 0.9545, 0.4751, 0.887], ["O", 0.8495, 0.3187, 0.9103], ["Ga", 0.4753, 0.3395, 0.6817], ["Ga", 0.3555, 0.8925, 0.8836], ["O", 0.8425, 0.1879, 0.9631], ["O", 0.3621, 0.2126, 0.8549], ["O", 0.024, 0.4827, 0.9613], ["Al", 0.3585, 0.3532, 0.7673], ["Ga", 0.5507, 0.7747, 0.7826], ["O", 0.8059, 0.983, 0.7023], ["O", 0.1293, 0.7691, 0.9585], ["O", 0.0705, 0.9703, 0.7519], ["O", 0.7851, 0.9728, 0.8511], ["O", 0.2853, 0.0031, 0.8971], ["O", 0.7378, 0.1874, 0.7043], ["O", 0.0885, 0.0519, 0.8508], ["O", 0.4403, 0.7277, 0.7501], ["O", 0.1776, 0.156, 0.9059], ["O", 0.5279, 0.4824, 0.652], ["O", 0.7161, 0.5705, 0.9135], ["Ga", 0.8027, 0.6617, 0.8752], ["O", 0.2636, 0.8328, 0.8497], ["Al", 0.6767, 0.1769, 0.6679], ["O", 0.2732, 0.5991, 0.6561], ["O", 0.5148, 0.5012, 0.7521], ["O", 0.9842, 0.0328, 0.959], ["Ga", 0.6609, 0.6416, 0.6715], ["O", 0.2638, 0.5657, 0.7138], ["Ga", 0.9787, 0.7296, 0.9332], ["O", 0.0064, 0.5383, 0.6538], ["Ga", 0.3571, 0.4471, 0.9362], ["O", 0.3237, 0.1671, 0.6555], ["O", 0.4878, 0.8742, 0.8043], ["Ga", 0.3427, 0.9989, 0.6768], ["Ga", 0.2493, 0.0149, 0.7658], ["O", 0.5843, 0.6633, 0.8074], ["O", 0.8529, 0.7371, 0.7257], ["O", 0.3255, 0.6697, 0.9626], ["O", 0.3153, 0.7678, 0.914], ["O", 0.5849, 0.2412, 0.9002], ["Ga", 0.7336, 0.3698, 0.8385], ["O", 0.3137, 0.194, 0.7497], ["O", 0.5334, 0.9797, 0.9586], ["Ga", 0.3348, 0.751, 0.8278], ["Ga", 0.434, 0.5772, 0.7239], ["Al", 0.626, 0.3883, 0.9237], ["O", 0.803, 0.5901, 0.7759], ["O", 0.9926, 0.0034, 0.6512], ["Al", 0.6958, 0.1563, 0.8927], ["O", 0.8388, 0.7019, 0.9593], ["O", 0.0318, 0.6122, 0.9148], ["Ga", 0.4677, 0.8159, 0.9391], ["Ga", 0.1148, 0.9871, 0.886], ["O", 0.7025, 0.3626, 0.7497], ["Ga", 0.8655, 0.4563, 0.7738], ["Al", 0.1237, 0.4444, 0.7373], ["Ga", 0.916, 0.9323, 0.8336], ["O", 0.9596, 0.8176, 0.8987], ["O", 0.0303, 0.6692, 0.7002], ["Al", 0.1482, 0.1131, 0.6728], ["O", 0.7201, 0.8804, 0.7625], ["Ga", 0.1207, 0.1555, 0.7411], ["O", 0.9441, 0.1586, 0.749], ["Ga", 0.0632, 0.8342, 0.7214], ["Ga", 0.8198, 0.9745, 0.6631], ["Ga", 0.7587, 0.8334, 0.7262], ["Ga", 0.3883, 0.1981, 0.8943], ["Ga", 0.2096, 0.2531, 0.8398], ["O", 0.6777, 0.8055, 0.6509], ["O", 0.335, 0.2976, 0.8047], ["O", 0.7046, 0.852, 0.9623], ["O", 0.7102, 0.3624, 0.9564], ["Ga", 0.1832, 0.6902, 0.6757], ["O", 0.4281, 0.6996, 0.8578], ["O", 0.9439, 0.0314, 0.8014], ["O", 0.798, 0.1256, 0.6517], ["O", 0.2253, 0.842, 0.6503], ["Ga", 0.2778, 0.5491, 0.8776], ["O", 0.101, 0.5049, 0.8639], ["Al", 0.864, 0.3445, 0.9477], ["O", 0.3686, 0.4111, 0.6987], ["O", 0.2356, 0.5888, 0.8081], ["Ga", 0.3785, 0.8483, 0.7364], ["O", 0.7675, 0.0405, 0.9077], ["O", 0.4458, 0.35, 0.9207], ["O", 0.8248, 0.6631, 0.6538], ["O", 0.4928, 0.19, 0.6979], ["O", 0.7467, 0.1127, 0.7971], ["O", 0.1659, 0.2898, 0.6535], ["O", 0.0803, 0.1584, 0.7027], ["O", 0.2196, 0.3223, 0.9617], ["Ga", 0.511, 0.5788, 0.8451], ["Ga", 0.8179, 0.0265, 0.9445], ["Ga", 0.073, 0.4571, 0.8229], ["O", 0.6593, 0.7018, 0.8693], ["Ga", 0.6443, 0.8687, 0.8813], ["O", 0.0369, 0.3653, 0.7032], ["O", 0.6838, 0.4917, 0.6978], ["O", 0.1749, 0.9823, 0.6937], ["O", 0.5893, 0.2292, 0.8158], ["O", 0.7177, 0.3419, 0.6534], ["Ga", 0.909, 0.1802, 0.71], ["Al", 0.1761, 0.6406, 0.9394], ["Al", 0.8397, 0.0491, 0.7764], ["O", 0.8732, 0.7493, 0.8351], ["O", 0.6255, 0.4749, 0.8334], ["O", 0.2741, 0.0889, 0.9633], ["O", 0.251, 0.502, 0.9159], ["O", 0.5683, 0.7531, 0.9165], ["O", 0.0238, 0.4815, 0.7595], ["O", 0.0462, 0.2766, 0.8305], ["Ga", 0.702, 0.5379, 0.7386], ["O", 0.7752, 0.2347, 0.8574], ["O", 0.8922, 0.4296, 0.8131], ["Ga", 0.7353, 0.6255, 0.8091], ["Ga", 0.1664, 0.1455, 0.9453], ["Ga", 0.6089, 0.1987, 0.7287], ["O", 0.5207, 0.038, 0.7522], ["O", 0.831, 0.5097, 0.8674], ["O", 0.3576, 0.0511, 0.7985]]}, "structure_after_r2scan": {"lattice_angstrom": [[9.567, 5.524, 0.0], [-9.567, 5.524, 0.0], [0.0, 0.0, 45.745]], "sites_fractional": [["Ga", 0.9989, 0.5025, 0.6145], ["Ga", 0.1701, 0.8315, 0.6124], ["Ga", 0.9994, 0.9967, 0.6106], ["Ga", 0.1647, 0.3268, 0.6142], ["Ga", 0.3223, 0.6548, 0.6166], ["Ga", 0.3318, 0.1653, 0.6137], ["Ga", 0.499, 0.4931, 0.6123], ["Ga", 0.6594, 0.8233, 0.6108], ["Ga", 0.4966, 0.0011, 0.6143], ["Ga", 0.6723, 0.3353, 0.6138], ["Ga", 0.832, 0.6654, 0.6131], ["Ga", 0.8313, 0.1636, 0.6113], ["N", 0.1661, 0.663, 0.5988], ["N", 0.3336, 0.002, 0.5988], ["N", 0.1663, 0.1637, 0.5985], ["N", 0.332, 0.4953, 0.6003], ["N", 0.4915, 0.828, 0.6017], ["N", 0.501, 0.3276, 0.5997], ["N", 0.6641, 0.6603, 0.5981], ["N", 0.8292, 0.9944, 0.5985], ["N", 0.6656, 0.1653, 0.5989], ["N", 0.8337, 0.501, 0.5989], ["N", 0.0005, 0.8299, 0.5994], ["N", 0.9995, 0.3332, 0.6006], ["Ga", 0.1668, 0.6659, 0.5568], ["Ga", 0.3337, 0.0009, 0.5566], ["Ga", 0.1675, 0.1671, 0.5563], ["Ga", 0.3331, 0.5, 0.5573], ["Ga", 0.4972, 0.8324, 0.5576], ["Ga", 0.5003, 0.332, 0.5569], ["Ga", 0.6667, 0.6654, 0.556], ["Ga", 0.8328, 0.9995, 0.556], ["Ga", 0.6659, 0.1666, 0.5566], ["Ga", 0.8337, 0.5001, 0.5567], ["Ga", 0.0002, 0.8322, 0.5566], ["Ga", 0.0006, 0.3344, 0.5572], ["N", 0.0, 0.5, 0.5426], ["N", 0.1667, 0.8333, 0.5426], ["N", 0.0, 0.0, 0.5426], ["N", 0.1667, 0.3333, 0.5426], ["N", 0.3333, 0.6667, 0.5426], ["N", 0.3333, 0.1667, 0.5426], ["N", 0.5, 0.5, 0.5426], ["N", 0.6667, 0.8333, 0.5426], ["N", 0.5, 0.0, 0.5426], ["N", 0.6667, 0.3333, 0.5426], ["N", 0.8333, 0.6667, 0.5426], ["N", 0.8333, 0.1667, 0.5426], ["Ga", 0.0, 0.5, 0.4998], ["Ga", 0.1667, 0.8333, 0.4998], ["Ga", 0.0, 0.0, 0.4998], ["Ga", 0.1667, 0.3333, 0.4998], ["Ga", 0.3333, 0.6667, 0.4998], ["Ga", 0.3333, 0.1667, 0.4998], ["Ga", 0.5, 0.5, 0.4998], ["Ga", 0.6667, 0.8333, 0.4998], ["Ga", 0.5, 0.0, 0.4998], ["Ga", 0.6667, 0.3333, 0.4998], ["Ga", 0.8333, 0.6667, 0.4998], ["Ga", 0.8333, 0.1667, 0.4998], ["N", 0.1667, 0.6667, 0.4858], ["N", 0.3333, 1.0, 0.4858], ["N", 0.1667, 0.1667, 0.4858], ["N", 0.3333, 0.5, 0.4858], ["N", 0.5, 0.8333, 0.4858], ["N", 0.5, 0.3333, 0.4858], ["N", 0.6667, 0.6667, 0.4858], ["N", 0.8333, 1.0, 0.4858], ["N", 0.6667, 0.1667, 0.4858], ["N", 0.8333, 0.5, 0.4858], ["N", 0.0, 0.8333, 0.4858], ["N", 1.0, 0.3333, 0.4858], ["Ga", 0.1667, 0.6667, 0.443], ["Ga", 0.3333, 1.0, 0.443], ["Ga", 0.1667, 0.1667, 0.443], ["Ga", 0.3333, 0.5, 0.443], ["Ga", 0.5, 0.8333, 0.443], ["Ga", 0.5, 0.3333, 0.443], ["Ga", 0.6667, 0.6667, 0.443], ["Ga", 0.8333, 1.0, 0.443], ["Ga", 0.6667, 0.1667, 0.443], ["Ga", 0.8333, 0.5, 0.443], ["Ga", 0.0, 0.8333, 0.443], ["Ga", 1.0, 0.3333, 0.443], ["N", 0.0, 0.5, 0.429], ["N", 0.1667, 0.8333, 0.429], ["N", 0.0, 0.0, 0.429], ["N", 0.1667, 0.3333, 0.429], ["N", 0.3333, 0.6667, 0.429], ["N", 0.3333, 0.1667, 0.429], ["N", 0.5, 0.5, 0.429], ["N", 0.6667, 0.8333, 0.429], ["N", 0.5, 0.0, 0.429], ["N", 0.6667, 0.3333, 0.429], ["N", 0.8333, 0.6667, 0.429], ["N", 0.8333, 0.1667, 0.429], ["Ga", 0.0, 0.5, 0.3862], ["Ga", 0.1667, 0.8333, 0.3862], ["Ga", 0.0, 0.0, 0.3862], ["Ga", 0.1667, 0.3333, 0.3862], ["Ga", 0.3333, 0.6667, 0.3862], ["Ga", 0.3333, 0.1667, 0.3862], ["Ga", 0.5, 0.5, 0.3862], ["Ga", 0.6667, 0.8333, 0.3862], ["Ga", 0.5, 0.0, 0.3862], ["Ga", 0.6667, 0.3333, 0.3862], ["Ga", 0.8333, 0.6667, 0.3862], ["Ga", 0.8333, 0.1667, 0.3862], ["N", 0.1667, 0.6667, 0.3723], ["N", 0.3333, 1.0, 0.3723], ["N", 0.1667, 0.1667, 0.3723], ["N", 0.3333, 0.5, 0.3723], ["N", 0.5, 0.8333, 0.3723], ["N", 0.5, 0.3333, 0.3723], ["N", 0.6667, 0.6667, 0.3723], ["N", 0.8333, 1.0, 0.3723], ["N", 0.6667, 0.1667, 0.3723], ["N", 0.8333, 0.5, 0.3723], ["N", 0.0, 0.8333, 0.3723], ["N", 1.0, 0.3333, 0.3723], ["H", 0.3333, 1.0, 0.35], ["H", 0.1667, 0.1667, 0.35], ["H", 0.3333, 0.5, 0.35], ["H", 0.5, 0.8333, 0.35], ["H", 0.6667, 0.6667, 0.35], ["H", 0.6667, 0.1667, 0.35], ["H", 0.8333, 0.5, 0.35], ["H", 0.0, 0.8333, 0.35], ["H", 1.0, 0.3333, 0.35], ["Ga", 0.0082, 0.5051, 0.0013], ["Ga", 0.1672, 0.8351, 0.9971], ["Ga", 0.9978, 0.0054, 0.9998], ["Ga", 0.1722, 0.3354, 0.0009], ["Ga", 0.334, 0.6702, 0.0023], ["Ga", 0.329, 0.1597, 0.9992], ["Ga", 0.5012, 0.5073, 0.0004], ["Ga", 0.6708, 0.8374, 0.0021], ["Ga", 0.5036, 0.9989, 0.9974], ["Ga", 0.668, 0.3393, 0.9982], ["Ga", 0.8379, 0.674, 0.9996], ["Ga", 0.835, 0.1732, 0.0034], ["N", 0.168, 0.6717, 0.015], ["N", 0.3363, 0.996, 0.013], ["N", 0.1661, 0.1669, 0.0148], ["N", 0.3352, 0.5032, 0.0148], ["N", 0.5036, 0.8348, 0.0147], ["N", 0.4991, 0.3353, 0.0115], ["N", 0.6704, 0.6691, 0.0145], ["N", 0.8345, 0.0057, 0.0153], ["N", 0.6648, 0.1721, 0.0135], ["N", 0.8365, 0.5045, 0.0128], ["N", 0.0038, 0.8407, 0.0129], ["N", 0.0062, 0.3372, 0.015], ["Ga", 0.1667, 0.668, 0.057], ["Ga", 0.3335, 0.9984, 0.0557], ["Ga", 0.1664, 0.1664, 0.0568], ["Ga", 0.3334, 0.5003, 0.0572], ["Ga", 0.5005, 0.8343, 0.0569], ["Ga", 0.4997, 0.3331, 0.0557], ["Ga", 0.6673, 0.6668, 0.0569], ["Ga", 0.8341, 0.0006, 0.0575], ["Ga", 0.6648, 0.1669, 0.0563], ["Ga", 0.8335, 0.5005, 0.0562], ["Ga", 0.0015, 0.8348, 0.056], ["Ga", 0.0017, 0.3342, 0.0573], ["N", 0.0, 0.5, 0.0708], ["N", 0.1667, 0.8333, 0.0708], ["N", 0.0, 0.0, 0.0708], ["N", 0.1667, 0.3333, 0.0708], ["N", 0.3333, 0.6667, 0.0708], ["N", 0.3333, 0.1667, 0.0708], ["N", 0.5, 0.5, 0.0708], ["N", 0.6667, 0.8333, 0.0708], ["N", 0.5, 0.0, 0.0708], ["N", 0.6667, 0.3333, 0.0708], ["N", 0.8333, 0.6667, 0.0708], ["N", 0.8333, 0.1667, 0.0708], ["Ga", 0.0, 0.5, 0.1135], ["Ga", 0.1667, 0.8333, 0.1135], ["Ga", 0.0, 0.0, 0.1135], ["Ga", 0.1667, 0.3333, 0.1135], ["Ga", 0.3333, 0.6667, 0.1135], ["Ga", 0.3333, 0.1667, 0.1135], ["Ga", 0.5, 0.5, 0.1135], ["Ga", 0.6667, 0.8333, 0.1135], ["Ga", 0.5, 0.0, 0.1135], ["Ga", 0.6667, 0.3333, 0.1135], ["Ga", 0.8333, 0.6667, 0.1135], ["Ga", 0.8333, 0.1667, 0.1135], ["N", 0.1667, 0.6667, 0.1275], ["N", 0.3333, 1.0, 0.1275], ["N", 0.1667, 0.1667, 0.1275], ["N", 0.3333, 0.5, 0.1275], ["N", 0.5, 0.8333, 0.1275], ["N", 0.5, 0.3333, 0.1275], ["N", 0.6667, 0.6667, 0.1275], ["N", 0.8333, 1.0, 0.1275], ["N", 0.6667, 0.1667, 0.1275], ["N", 0.8333, 0.5, 0.1275], ["N", 0.0, 0.8333, 0.1275], ["N", 1.0, 0.3333, 0.1275], ["Ga", 0.1667, 0.6667, 0.1703], ["Ga", 0.3333, 1.0, 0.1703], ["Ga", 0.1667, 0.1667, 0.1703], ["Ga", 0.3333, 0.5, 0.1703], ["Ga", 0.5, 0.8333, 0.1703], ["Ga", 0.5, 0.3333, 0.1703], ["Ga", 0.6667, 0.6667, 0.1703], ["Ga", 0.8333, 1.0, 0.1703], ["Ga", 0.6667, 0.1667, 0.1703], ["Ga", 0.8333, 0.5, 0.1703], ["Ga", 0.0, 0.8333, 0.1703], ["Ga", 1.0, 0.3333, 0.1703], ["N", 0.0, 0.5, 0.1843], ["N", 0.1667, 0.8333, 0.1843], ["N", 0.0, 0.0, 0.1843], ["N", 0.1667, 0.3333, 0.1843], ["N", 0.3333, 0.6667, 0.1843], ["N", 0.3333, 0.1667, 0.1843], ["N", 0.5, 0.5, 0.1843], ["N", 0.6667, 0.8333, 0.1843], ["N", 0.5, 0.0, 0.1843], ["N", 0.6667, 0.3333, 0.1843], ["N", 0.8333, 0.6667, 0.1843], ["N", 0.8333, 0.1667, 0.1843], ["Ga", 0.0, 0.5, 0.2271], ["Ga", 0.1667, 0.8333, 0.2271], ["Ga", 0.0, 0.0, 0.2271], ["Ga", 0.1667, 0.3333, 0.2271], ["Ga", 0.3333, 0.6667, 0.2271], ["Ga", 0.3333, 0.1667, 0.2271], ["Ga", 0.5, 0.5, 0.2271], ["Ga", 0.6667, 0.8333, 0.2271], ["Ga", 0.5, 0.0, 0.2271], ["Ga", 0.6667, 0.3333, 0.2271], ["Ga", 0.8333, 0.6667, 0.2271], ["Ga", 0.8333, 0.1667, 0.2271], ["N", 0.1667, 0.6667, 0.2411], ["N", 0.3333, 1.0, 0.2411], ["N", 0.1667, 0.1667, 0.2411], ["N", 0.3333, 0.5, 0.2411], ["N", 0.5, 0.8333, 0.2411], ["N", 0.5, 0.3333, 0.2411], ["N", 0.6667, 0.6667, 0.2411], ["N", 0.8333, 1.0, 0.2411], ["N", 0.6667, 0.1667, 0.2411], ["N", 0.8333, 0.5, 0.2411], ["N", 0.0, 0.8333, 0.2411], ["N", 1.0, 0.3333, 0.2411], ["H", 0.3333, 1.0, 0.2634], ["H", 0.1667, 0.1667, 0.2634], ["H", 0.3333, 0.5, 0.2634], ["H", 0.5, 0.8333, 0.2634], ["H", 0.6667, 0.6667, 0.2634], ["H", 0.6667, 0.1667, 0.2634], ["H", 0.8333, 0.5, 0.2634], ["H", 0.0, 0.8333, 0.2634], ["H", 1.0, 0.3333, 0.2634], ["Ga", 0.6666, 0.6907, 0.9395], ["Ga", 0.5369, 0.0666, 0.7942], ["O", 0.3436, 0.8546, 0.6974], ["Ga", 0.8628, 0.5443, 0.6757], ["O", 0.5954, 0.6971, 0.7054], ["O", 0.5098, 0.0532, 0.6536], ["Al", 0.4074, 0.2103, 0.8197], ["Ga", 0.8355, 0.1511, 0.8332], ["O", 0.5417, 0.9839, 0.8822], ["O", 0.51, 0.5524, 0.9604], ["O", 0.3182, 0.4379, 0.8568], ["O", 0.2093, 0.8541, 0.7481], ["O", 0.2007, 0.3652, 0.754], ["Ga", 0.2064, 0.4328, 0.6808], ["Ga", 0.9441, 0.4788, 0.887], ["O", 0.8407, 0.3215, 0.9101], ["Ga", 0.4677, 0.3437, 0.6822], ["Ga", 0.3467, 0.8976, 0.8838], ["O", 0.8377, 0.1909, 0.9629], ["O", 0.3509, 0.2159, 0.855], ["O", 0.0177, 0.4843, 0.961], ["Al", 0.3465, 0.3569, 0.7675], ["Ga", 0.54, 0.7787, 0.7827], ["O", 0.7994, 0.984, 0.7023], ["O", 0.1248, 0.7712, 0.9585], ["O", 0.0585, 0.9713, 0.7517], ["O", 0.7732, 0.9761, 0.851], ["O", 0.2752, 0.007, 0.897], ["O", 0.7278, 0.1868, 0.7043], ["O", 0.0763, 0.0561, 0.8512], ["O", 0.4305, 0.7308, 0.75], ["O", 0.1683, 0.1604, 0.9058], ["O", 0.5227, 0.4838, 0.6521], ["O", 0.7062, 0.5732, 0.9135], ["Ga", 0.7927, 0.6652, 0.8753], ["O", 0.2548, 0.8382, 0.8499], ["Al", 0.6773, 0.1785, 0.6674], ["O", 0.2699, 0.6026, 0.656], ["O", 0.5035, 0.5033, 0.752], ["O", 0.982, 0.0373, 0.959], ["Ga", 0.6566, 0.6418, 0.672], ["O", 0.2537, 0.5703, 0.7134], ["Ga", 0.9747, 0.7335, 0.9334], ["O", 0.0046, 0.5426, 0.6537], ["Ga", 0.3502, 0.4553, 0.9363], ["O", 0.3169, 0.1675, 0.6554], ["O", 0.4755, 0.8776, 0.8041], ["Ga", 0.3365, 0.0041, 0.677], ["Ga", 0.2368, 0.0162, 0.7659], ["O", 0.5736, 0.6674, 0.8075], ["O", 0.8434, 0.7384, 0.7257], ["O", 0.3203, 0.6725, 0.9624], ["O", 0.3081, 0.7732, 0.9141], ["O", 0.5751, 0.2444, 0.9003], ["Ga", 0.7219, 0.373, 0.8386], ["O", 0.3008, 0.1965, 0.7503], ["O", 0.5285, 0.9829, 0.9586], ["Ga", 0.3238, 0.7545, 0.8279], ["Ga", 0.4239, 0.5808, 0.7238], ["Al", 0.6167, 0.3912, 0.9238], ["O", 0.7896, 0.5909, 0.7761], ["O", 0.9897, 0.0059, 0.6511], ["Al", 0.6868, 0.16, 0.8927], ["O", 0.8334, 0.7023, 0.9593], ["O", 0.0251, 0.6154, 0.9147], ["Ga", 0.4605, 0.8203, 0.9389], ["Ga", 0.1048, 0.9912, 0.8861], ["O", 0.6924, 0.3641, 0.7494], ["Ga", 0.8532, 0.4582, 0.7739], ["Al", 0.1131, 0.4488, 0.7369], ["Ga", 0.9048, 0.9359, 0.8339], ["O", 0.9511, 0.8205, 0.899], ["O", 0.0245, 0.6725, 0.7], ["Al", 0.1428, 0.1171, 0.673], ["O", 0.7092, 0.8834, 0.7624], ["Ga", 0.1099, 0.1577, 0.7413], ["O", 0.9336, 0.1602, 0.749], ["Ga", 0.0538, 0.8364, 0.7212], ["Ga", 0.8173, 0.9748, 0.6634], ["Ga", 0.749, 0.8347, 0.7265], ["Ga", 0.3785, 0.2026, 0.8945], ["Ga", 0.1984, 0.2572, 0.8401], ["O", 0.6768, 0.806, 0.6509], ["O", 0.3223, 0.3005, 0.8049], ["O", 0.7037, 0.856, 0.9621], ["O", 0.703, 0.3645, 0.9563], ["Ga", 0.1801, 0.6944, 0.676], ["O", 0.4167, 0.7022, 0.8576], ["O", 0.9311, 0.0351, 0.8016], ["O", 0.7965, 0.1263, 0.6517], ["O", 0.2211, 0.8457, 0.6505], ["Ga", 0.2663, 0.5524, 0.8776], ["O", 0.0903, 0.5091, 0.8637], ["Al", 0.857, 0.3468, 0.9475], ["O", 0.3602, 0.4156, 0.6986], ["O", 0.2226, 0.5937, 0.8077], ["Ga", 0.3696, 0.8522, 0.7366], ["O", 0.76, 0.044, 0.9077], ["O", 0.4376, 0.357, 0.9202], ["O", 0.8199, 0.6621, 0.6538], ["O", 0.478, 0.1928, 0.6992], ["O", 0.7348, 0.1161, 0.797], ["O", 0.161, 0.2923, 0.6535], ["O", 0.0725, 0.1615, 0.7026], ["O", 0.2128, 0.3283, 0.9614], ["Ga", 0.5005, 0.5825, 0.8453], ["Ga", 0.8146, 0.0303, 0.9442], ["Ga", 0.0614, 0.4608, 0.823], ["O", 0.6496, 0.7058, 0.8694], ["Ga", 0.6355, 0.8727, 0.8816], ["O", 0.0275, 0.3672, 0.7028], ["O", 0.6752, 0.4934, 0.6978], ["O", 0.1669, 0.9851, 0.6939], ["O", 0.5771, 0.2334, 0.8158], ["O", 0.7174, 0.3442, 0.6537], ["Ga", 0.9005, 0.1817, 0.7099], ["Al", 0.1702, 0.6409, 0.9391], ["Al", 0.8279, 0.0519, 0.7765], ["O", 0.8632, 0.7534, 0.8352], ["O", 0.6148, 0.4801, 0.8337], ["O", 0.2799, 0.1034, 0.962], ["O", 0.2404, 0.5083, 0.9162], ["O", 0.5605, 0.7562, 0.9167], ["O", 0.0104, 0.4832, 0.7589], ["O", 0.035, 0.2807, 0.8306], ["Ga", 0.6901, 0.5386, 0.7388], ["O", 0.7631, 0.2371, 0.8573], ["O", 0.8805, 0.4324, 0.8131], ["Ga", 0.7243, 0.6298, 0.8092], ["Ga", 0.1636, 0.1523, 0.9453], ["Ga", 0.599, 0.2003, 0.7284], ["O", 0.5113, 0.0411, 0.7521], ["O", 0.8206, 0.513, 0.8674], ["O", 0.3458, 0.0537, 0.7985]]}, "definitions": "The barrier for holes is the channel's valence edge less the insulator's, and that for electrons is the insulator's conduction edge less the channel's. By our own rule, the glass's valence edge passes over one filled level for every 20 anions, which in oxides usually puts it 0.2 to 0.7 eV under the highest, and with nitrogen can put it further. Its conduction edge passes over up to as many empty levels that are spread over fewer than ten atoms.", "run_times": ["r²SCAN and HSE06 on the channel's crystal (4 atoms): 11 s on 16 vCPUs (Intel Xeon).", "melt, quench and vibrations of the glass with PET-MAD, 6 runs (125 atoms): 2,249 to 2,821 s each on 4 vCPUs (AMD EPYC).", "r²SCAN relaxation of the glass in the DFT code, 6 runs (125 atoms): 115 to 425 s each on 16 vCPUs (AMD EPYC, Intel Xeon).", "levels of the glass in the DFT code, once with HSE06 and twice with dielectric-dependent PBE0, 6 runs (125 atoms): 427 to 849 s each on 16 vCPUs (AMD EPYC, Intel Xeon).", "melt and quench of the insulator on the channel with PET-MAD, 10 runs (302 atoms): 1,309 to 2,416 s each on 16 vCPUs (AMD EPYC, Intel Xeon).", "r²SCAN relaxation of the stack in the DFT code, 10 runs (392 atoms): 257 to 1,077 s each on 16 vCPUs (AMD EPYC, Intel Xeon)."]}